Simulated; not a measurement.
{"series": "recombinative desorption, as the crystal changes (reaction: H* + H* → H₂(g); face: (11-20); cover of the other sites: none; site: two bonded surface atoms)", "what_changes": "the crystal", "about": "These values are gathered from the members' own records, and the series may have further members that aren't given here. A pair of members is compared in the methods that have both. The methods disagree on it if two put it in opposite orders, each by more than any stated margin, and it's otherwise too close to tell if one is within that margin. Signs are counted likewise. A percentage is null where the mean size is within the margin. Agreement between methods doesn't show that they're right.", "quantities": [{"quantity": "the barrier from the lowest earlier minimum on the surface to the saddle, in eV", "methods_and_checks": ["Plane-wave PAW DFT on slabs in the DFT code, with no zero-point terms. A learned potential proposed the structures, r²SCAN+rVV10 converged them, and any other method is a single point on those. This sort of step missed our check against measurements. Against 6 measured barriers to the desorption of H₂ from Si, Ge and diamond, and of HCl and HBr from Ge, with zero-point terms added and the lowest of our mechanisms for each, r²SCAN+rVV10 was off by 0.33 eV on average (15% of their mean size), and too high in 4. On the same structures the error was 0.34 eV (15%) in HSE06-D3(BJ), 0.43 eV (19%) in rev-vdW-DF2, 0.49 eV (21%) in RPBE. Of 8 differences over 0.3 eV between those cases, r²SCAN+rVV10 had the right sign in 8, and was off by 0.63 eV (39%) on average. Most of the references rest on desorption peaks with an assumed prefactor, and are uncertain by about 15%. The largest misses, on diamond, are each for one mechanism. RPBE has no dispersion term, so can put a state that dispersion binds, as it does a large adsorbed molecule, far too high. The methods' agreement is therefore also counted without it."], "members": [{"member": "AlN, at two bonded surface atoms (Al–H and N–H)", "r²SCAN+rVV10": 1.5, "HSE06-D3(BJ)": 1.57, "rev-vdW-DF2": 1.48, "RPBE": 1.47, "ωB97M-V": 1.71}, {"member": "GaN, at two bonded surface atoms (Ga–H and N–H)", "r²SCAN+rVV10": 2.09, "HSE06-D3(BJ)": 2.14, "rev-vdW-DF2": 2.04, "RPBE": 2.04, "ωB97M-V": 2.3}, {"member": "InN, at two bonded surface atoms (In–H and N–H)", "r²SCAN+rVV10": 2.1, "HSE06-D3(BJ)": 2.18, "rev-vdW-DF2": 2.0, "RPBE": 2.0, "ωB97M-V": 2.37}], "agreement": {"margin": 0.03, "all methods but RPBE": {"on_each_member's_sign": {"agree": 3, "disagree": 0}, "on_each_pair's_order": {"agree": 2, "disagree": 1}}, "all methods": {"on_each_member's_sign": {"agree": 3, "disagree": 0}, "on_each_pair's_order": {"agree": 2, "disagree": 1}}, "HSE06-D3(BJ) against r²SCAN+rVV10": {"on_each_member's_sign": {"agree": 3, "disagree": 0}, "on_each_pair's_order": {"agree": 2, "disagree": 0, "too_close_to_tell": 1}, "mean_difference": 0.0667, "mean_absolute_difference_as_percent_of_the_mean_size": 3.5, "mean_absolute_difference_in_changes_between_members_as_percent_of_their_mean_size": 5.0}, "rev-vdW-DF2 against r²SCAN+rVV10": {"on_each_member's_sign": {"agree": 3, "disagree": 0}, "on_each_pair's_order": {"agree": 2, "disagree": 0, "too_close_to_tell": 1}, "mean_difference": -0.0567, "mean_absolute_difference_as_percent_of_the_mean_size": 3.0, "mean_absolute_difference_in_changes_between_members_as_percent_of_their_mean_size": 13.3}, "ωB97M-V against r²SCAN+rVV10": {"on_each_member's_sign": {"agree": 3, "disagree": 0}, "on_each_pair's_order": {"agree": 2, "disagree": 0, "too_close_to_tell": 1}, "mean_difference": 0.23, "mean_absolute_difference_as_percent_of_the_mean_size": 12.1, "mean_absolute_difference_in_changes_between_members_as_percent_of_their_mean_size": 10.0}, "RPBE against r²SCAN+rVV10": {"on_each_member's_sign": {"agree": 3, "disagree": 0}, "on_each_pair's_order": {"agree": 2, "disagree": 0, "too_close_to_tell": 1}, "mean_difference": -0.06, "mean_absolute_difference_as_percent_of_the_mean_size": 3.2, "mean_absolute_difference_in_changes_between_members_as_percent_of_their_mean_size": 11.7}}}, {"quantity": "the largest rise on the whole way from the reactants to the products, any desorption included, in eV", "methods_and_checks": ["Plane-wave PAW DFT on slabs in the DFT code, with no zero-point terms. A learned potential proposed the structures, r²SCAN+rVV10 converged them, and any other method is a single point on those. This sort of step missed our check against measurements. Against 6 measured barriers to the desorption of H₂ from Si, Ge and diamond, and of HCl and HBr from Ge, with zero-point terms added and the lowest of our mechanisms for each, r²SCAN+rVV10 was off by 0.33 eV on average (15% of their mean size), and too high in 4. On the same structures the error was 0.34 eV (15%) in HSE06-D3(BJ), 0.43 eV (19%) in rev-vdW-DF2, 0.49 eV (21%) in RPBE. Of 8 differences over 0.3 eV between those cases, r²SCAN+rVV10 had the right sign in 8, and was off by 0.63 eV (39%) on average. Most of the references rest on desorption peaks with an assumed prefactor, and are uncertain by about 15%. The largest misses, on diamond, are each for one mechanism. RPBE has no dispersion term, so can put a state that dispersion binds, as it does a large adsorbed molecule, far too high. The methods' agreement is therefore also counted without it."], "members": [{"member": "AlN, at two bonded surface atoms (Al–H and N–H)", "r²SCAN+rVV10": 1.5, "HSE06-D3(BJ)": 1.57, "rev-vdW-DF2": 1.48, "RPBE": 1.47, "ωB97M-V": 1.71}, {"member": "GaN, at two bonded surface atoms (Ga–H and N–H)", "r²SCAN+rVV10": 2.09, "HSE06-D3(BJ)": 2.14, "rev-vdW-DF2": 2.04, "RPBE": 2.04, "ωB97M-V": 2.3}, {"member": "InN, at two bonded surface atoms (In–H and N–H)", "r²SCAN+rVV10": 2.1, "HSE06-D3(BJ)": 2.18, "rev-vdW-DF2": 2.0, "RPBE": 2.0, "ωB97M-V": 2.37}], "agreement": {"margin": 0.03, "all methods but RPBE": {"on_each_member's_sign": {"agree": 3, "disagree": 0}, "on_each_pair's_order": {"agree": 2, "disagree": 1}}, "all methods": {"on_each_member's_sign": {"agree": 3, "disagree": 0}, "on_each_pair's_order": {"agree": 2, "disagree": 1}}, "HSE06-D3(BJ) against r²SCAN+rVV10": {"on_each_member's_sign": {"agree": 3, "disagree": 0}, "on_each_pair's_order": {"agree": 2, "disagree": 0, "too_close_to_tell": 1}, "mean_difference": 0.0667, "mean_absolute_difference_as_percent_of_the_mean_size": 3.5, "mean_absolute_difference_in_changes_between_members_as_percent_of_their_mean_size": 5.0}, "rev-vdW-DF2 against r²SCAN+rVV10": {"on_each_member's_sign": {"agree": 3, "disagree": 0}, "on_each_pair's_order": {"agree": 2, "disagree": 0, "too_close_to_tell": 1}, "mean_difference": -0.0567, "mean_absolute_difference_as_percent_of_the_mean_size": 3.0, "mean_absolute_difference_in_changes_between_members_as_percent_of_their_mean_size": 13.3}, "ωB97M-V against r²SCAN+rVV10": {"on_each_member's_sign": {"agree": 3, "disagree": 0}, "on_each_pair's_order": {"agree": 2, "disagree": 0, "too_close_to_tell": 1}, "mean_difference": 0.23, "mean_absolute_difference_as_percent_of_the_mean_size": 12.1, "mean_absolute_difference_in_changes_between_members_as_percent_of_their_mean_size": 10.0}, "RPBE against r²SCAN+rVV10": {"on_each_member's_sign": {"agree": 3, "disagree": 0}, "on_each_pair's_order": {"agree": 2, "disagree": 0, "too_close_to_tell": 1}, "mean_difference": -0.06, "mean_absolute_difference_as_percent_of_the_mean_size": 3.2, "mean_absolute_difference_in_changes_between_members_as_percent_of_their_mean_size": 11.7}}}, {"quantity": "the reaction energy, in eV", "methods_and_checks": ["Plane-wave PAW DFT on slabs in the DFT code, with no zero-point terms. A learned potential proposed the structures, r²SCAN+rVV10 converged them, and any other method is a single point on those. This sort of step missed our check against measurements. Against 6 measured barriers to the desorption of H₂ from Si, Ge and diamond, and of HCl and HBr from Ge, with zero-point terms added and the lowest of our mechanisms for each, r²SCAN+rVV10 was off by 0.33 eV on average (15% of their mean size), and too high in 4. On the same structures the error was 0.34 eV (15%) in HSE06-D3(BJ), 0.43 eV (19%) in rev-vdW-DF2, 0.49 eV (21%) in RPBE. Of 8 differences over 0.3 eV between those cases, r²SCAN+rVV10 had the right sign in 8, and was off by 0.63 eV (39%) on average. Most of the references rest on desorption peaks with an assumed prefactor, and are uncertain by about 15%. The largest misses, on diamond, are each for one mechanism. RPBE has no dispersion term, so can put a state that dispersion binds, as it does a large adsorbed molecule, far too high. The methods' agreement is therefore also counted without it."], "members": [{"member": "AlN, at two bonded surface atoms (Al–H and N–H)", "r²SCAN+rVV10": 0.89, "HSE06-D3(BJ)": 0.99, "rev-vdW-DF2": 0.79, "RPBE": 0.6, "ωB97M-V": 0.93}, {"member": "GaN, at two bonded surface atoms (Ga–H and N–H)", "r²SCAN+rVV10": 1.23, "HSE06-D3(BJ)": 1.29, "rev-vdW-DF2": 1.07, "RPBE": 0.87, "ωB97M-V": 1.29}, {"member": "InN, at two bonded surface atoms (In–H and N–H)", "r²SCAN+rVV10": 1.41, "HSE06-D3(BJ)": 1.52, "rev-vdW-DF2": 1.22, "RPBE": 1.04, "ωB97M-V": 1.58}], "agreement": {"margin": 0.03, "all methods but RPBE": {"on_each_member's_sign": {"agree": 3, "disagree": 0}, "on_each_pair's_order": {"agree": 3, "disagree": 0}}, "all methods": {"on_each_member's_sign": {"agree": 3, "disagree": 0}, "on_each_pair's_order": {"agree": 3, "disagree": 0}}, "HSE06-D3(BJ) against r²SCAN+rVV10": {"on_each_member's_sign": {"agree": 3, "disagree": 0}, "on_each_pair's_order": {"agree": 3, "disagree": 0}, "mean_difference": 0.09, "mean_absolute_difference_as_percent_of_the_mean_size": 7.6, "mean_absolute_difference_in_changes_between_members_as_percent_of_their_mean_size": 9.6}, "rev-vdW-DF2 against r²SCAN+rVV10": {"on_each_member's_sign": {"agree": 3, "disagree": 0}, "on_each_pair's_order": {"agree": 3, "disagree": 0}, "mean_difference": -0.15, "mean_absolute_difference_as_percent_of_the_mean_size": 12.7, "mean_absolute_difference_in_changes_between_members_as_percent_of_their_mean_size": 17.3}, "ωB97M-V against r²SCAN+rVV10": {"on_each_member's_sign": {"agree": 3, "disagree": 0}, "on_each_pair's_order": {"agree": 3, "disagree": 0}, "mean_difference": 0.09, "mean_absolute_difference_as_percent_of_the_mean_size": 7.6, "mean_absolute_difference_in_changes_between_members_as_percent_of_their_mean_size": 25.0}, "RPBE against r²SCAN+rVV10": {"on_each_member's_sign": {"agree": 3, "disagree": 0}, "on_each_pair's_order": {"agree": 3, "disagree": 0}, "mean_difference": -0.34, "mean_absolute_difference_as_percent_of_the_mean_size": 28.9, "mean_absolute_difference_in_changes_between_members_as_percent_of_their_mean_size": 15.4}}}]}